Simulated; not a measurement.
{"molecule": "Mo(CO)4(PH3)", "what": "The cross section and rate for the ionisation of tetracarbonyl(phosphine)molybdenum by electrons, with its polarisability, in the gas", "formula": "C4H3MoO4P", "ligands": {"CO": "carbonyl", "PH3": "phosphine"}, "about": "Each species is calculated as one molecule in vacuum, in its lowest form found. Molecules are chosen to fill series, and some have never been made.", "series": ["The ions of M(CO)4(PH3), in the gas", "The ions of Mo(CO)4L (L neutral), in the gas", "The ions of Mo(CO)ₙ(PH3), in the gas"], "method": {"structure": "The lowest form found of the neutral, a singlet, from starts that the learned potential OrbMol-v2 proposed. It was relaxed in ωB97X-D3(BJ), in PySCF.", "cross_section": "The binary-encounter-Bethe (BEB) model of Kim and Rudd (Phys. Rev. A 50, 3954), a formula with no fitted constant, on the binding and kinetic energies of Hartree–Fock orbitals from PySCF 2.15.1. Those are in def2-TZVP. The level with the largest share (100%) of the orbital that ωB97X-D3(BJ)'s ion lacks is moved to ωB97M-V's vertical ionisation energy, as is any that lies above that, and the others keep Hartree–Fock's energies, which are often too deep. The rates depend strongly on those levels, so they're rougher than the peak. It's the total over all the ions that a collision gives, but leaves out excitation followed by autoionisation. Orbitals of like energies are listed together. Atoms beyond Ne have that basis uncontracted, and SBKJC core potentials, after Huo and Kim (Chem. Phys. Lett. 319, 576). Ionisation from those cores is left out.", "on_G₀W₀'s_levels": "The same sum, on ωB97X-D3(BJ)'s orbitals in that basis, with their binding energies from PySCF's G₀W₀ (density-fitted, by analytic continuation), and with no level moved. Each estimates a band of the photoelectron spectrum, without spin–orbit coupling, though beyond about 20 eV a real band often breaks up into satellites. Levels that DFT puts deeper than 40 eV only keep DFT's energies, and are marked so. A level's make-up is Löwdin's, in the free atoms' orbitals.", "dipole_and_polarisability": "ωB97M-V without its VV10 term, in PySCF, with all electrons in x2c-TZVPPall and diffuse functions. The polarisability is the electronic part alone, from the dipole in small static fields."}, "checks_against_measurements": ["On 1 measured peak cross section of a transition metal's compound, BEB on Hartree–Fock's levels is off by 0.30 Å² (2.0%), but that is too few to judge. BEB on G₀W₀'s levels is off by 9.7%.", "The rates, and the cross sections away from the peak, aren't checked.", "On 23 measured first photoelectron bands of transition metals' compounds (mostly closed shells), G₀W₀ is off by a mean of 0.25 eV (2.6%) and at most 0.7 eV, which passes the limit of 5% that was set beforehand. Their deeper levels aren't checked.", "On 16 measured polarisabilities (of hydrides, halides, three metallocenes and OsO4), ωB97M-V is off by a mean of 0.31 Å³ (3.6%), which passes the limit of 6% that was set beforehand, as do its trends. It had no case like this one, so this counts as unchecked."], "vertical_ionisation_energy_eV": {"ωB97M-V": 7.69, "PBE0-D3(BJ)": 7.95, "r²SCAN-D4": 8.05, "B2GP-PLYP-D3(BJ)": 8.07}, "Hartree–Fock_orbitals_[binding_eV,kinetic_eV,electrons]": [[8.4, 43.9, 6, "moved to the ionisation energy"], [12.5, 21.9, 2], [15.3, 31.4, 2], [15.4, 19.3, 2], [15.8, 40.9, 2], [16.1, 52.9, 2], [16.6, 50.2, 6], [16.9, 51.2, 4], [17.4, 50.7, 8], [18.3, 47.7, 2], [20.9, 68.0, 2], [21.5, 69.7, 4], [22.0, 63.5, 2], [24.5, 10.6, 2], [40.0, 76.9, 4], [40.8, 77.4, 4], [49.6, 49.0, 6], [80.7, 32.5, 2], [309.2, 436.2, 8], [561.5, 794.4, 8]], "BEB_cross_section_Å²": {"8 eV": 0.176, "10 eV": 1.4, "12 eV": 2.53, "15 eV": 4.1, "20 eV": 7.6, "30 eV": 13.8, "50 eV": 19.2, "70 eV": 20.7, "100 eV": 20.5, "200 eV": 16.9, "500 eV": 10.2, "1000 eV": 6.26}, "its_peak": {"eV": 80, "Å²": 20.8}, "BEB_rate_coefficient_for_Maxwellian_electrons_m³_per_s": {"kT = 2 eV": {"value": 1.4e-15, "with_the_methods'_highest_and_lowest_ionisation_energies": [1.1e-15, 1.4e-15]}, "kT = 3 eV": {"value": 7.2e-15, "with_the_methods'_highest_and_lowest_ionisation_energies": [6e-15, 7.2e-15]}, "kT = 5 eV": {"value": 3.4e-14, "with_the_methods'_highest_and_lowest_ionisation_energies": [3e-14, 3.4e-14]}, "kT = 10 eV": {"value": 1.5e-13, "with_the_methods'_highest_and_lowest_ionisation_energies": [1.4e-13, 1.5e-13]}}, "on_G₀W₀'s_levels": {"G₀W₀_levels_[binding_eV,kinetic_eV,electrons,make-up]": [[7.7, 46.8, 4, "68% Mo 4d"], [7.9, 46.0, 2, "65% Mo 4d, 21% O 2p"], [11.6, 24.5, 2, "60% P 3p"], [13.4, 48.6, 2, "37% C 2s, 24% C 2p"], [14.2, 38.0, 2, "23% H 1s"], [14.3, 42.5, 2, "34% O 2p"], [14.5, 28.5, 2, "34% H 1s, 34% P 3p"], [14.6, 44.2, 2, "35% O 2p"], [14.6, 50.2, 4, "48% O 2p, 26% C 2p"], [15.1, 51.5, 4, "62% O 2p, 30% C 2p"], [15.6, 51.2, 10, "57% O 2p, 29% C 2p"], [17.8, 67.7, 2, "48% O 2p, 21% C 2s"], [18.4, 69.8, 4, "54% O 2p, 20% O 2s"], [18.7, 61.2, 2, "38% O 2p, 26% C 2s"], [21.8, 10.5, 2, "57% P 3s, 36% H 1s"], [33.6, 78.1, 4, "58% O 2s"], [34.3, 78.6, 4, "58% O 2s"], [44.3, 49.2, 6, "96% Mo 4p", "DFT's"], [71.2, 32.9, 2, "93% Mo 4s", "DFT's"], [282.6, 435.4, 8, "99% C 1s", "DFT's"], [524.8, 793.7, 8, "100% O 1s", "DFT's"]], "BEB_cross_section_Å²": {"8 eV": 0.119, "10 eV": 1.27, "12 eV": 2.37, "15 eV": 4.21, "20 eV": 9.03, "30 eV": 16.2, "50 eV": 22.0, "70 eV": 23.6, "100 eV": 23.3, "200 eV": 19.0, "500 eV": 11.4, "1000 eV": 6.98}, "its_peak": {"eV": 78, "Å²": 23.7}, "BEB_rate_coefficient_for_Maxwellian_electrons_m³_per_s": {"kT = 2 eV": 1.3e-15, "kT = 3 eV": 7.4e-15, "kT = 5 eV": 3.7e-14, "kT = 10 eV": 1.7e-13}, "agreement": "Its first level, at 7.68 eV, is within 1% of ωB97M-V's vertical ionisation energy without its spin–orbit shift. Its peak is 14% above that on Hartree–Fock's levels, and its rate at kT = 3 eV is 2% above theirs."}, "in_ωB97M-V": {"dipole_moment_D": 4.73, "mean_polarisability_Å³": 20.7}, "atoms_in_ωB97X-D3(BJ)_Å": "Mo 0.000 0.000 0.000; C 0.613 1.175 -1.560; O 1.015 1.857 -2.385; C -0.526 -1.120 1.630; O -0.756 -1.717 2.579; C 1.564 0.571 0.971; O 2.497 0.920 1.556; C 1.066 -1.544 -0.729; O 1.721 -2.403 -1.113; P -1.265 1.896 0.913; H -2.634 2.104 0.617; H -0.825 3.206 0.631; H -1.368 2.026 2.314", "run_times": ["ωB97X-D3(BJ) relaxations of a neutral species, with its vibrations, and its single points in four functionals and with spin–orbit coupling, and its ions at that structure, its Hartree–Fock orbitals and its dipole in small fields, in PySCF (13 atoms): 1,498 s on 8 vCPUs (Intel Xeon).", "ωB97X-D3(BJ) single points of a neutral and its cation, with the neutral's Hartree–Fock orbitals and G0W0 levels, in PySCF (13 atoms): 139 s on 8 vCPUs (AMD EPYC)."]}